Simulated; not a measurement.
{"series": "Sc(N(CH3)2)2*, on the clean faces of conductors", "what_changes": "the face", "about": "These values are gathered from the members' own records, and the series may have further members that aren't given here. A pair of members is compared in the methods that have both. The methods disagree on it if two put it in opposite orders, each by more than any stated margin, and it's otherwise too close to tell if one is within that margin. Signs are counted likewise. A percentage is null where the mean size is within the margin. Agreement between methods doesn't show that they're right.", "quantities": [{"quantity": "the energy of Sc(solid) + 4 CH4(g) + 2 NH3(g) → Sc(N(CH3)2)2* + 5 H2(g), in eV", "methods_and_checks": ["Plane-wave PAW DFT. rev-vdW-DF2 made the structures and vibrations, from starts that learned potentials proposed, and r²SCAN+rVV10, optB88-vdW and RPBE are single points on those structures. optB88-vdW is close kin to rev-vdW-DF2, so their agreement shows little, and RPBE has no dispersion, so it binds large fragments too weakly. A star marks what is adsorbed. Each fragment is alone in its cell on a clean face, where a film that grows is crowded and rough. Energies are electronic, with no zero-point energy unless they say so. Against 9 binding energies of H, O and small molecules on Ru, Rh and Ir, derived from measurements, the mean absolute error was 0.33 eV (29% of the mean size) in rev-vdW-DF2, 0.49 (43%) in r²SCAN+rVV10, 0.33 (29%) in optB88-vdW and 0.29 (25%) in RPBE. In rev-vdW-DF2, all of them were too strong. RPBE's error is mostly that of NH₃ and two alkanes, which it binds too weakly or not at all. In rev-vdW-DF2, 7 differences between them of over 0.2 eV (0.61 on average) were 25% off, and 100% had the right sign. So rev-vdW-DF2 missed our pass mark (0.2 eV and 25%, with differences under 50% off and 85% right in sign). Trends between faces are barely tested. No measured case had a halogen, a precursor or a large ligand, or was on Mo or a compound. In all 26 whole reactions that were checked against tabulated enthalpies (of metal halides, carbonyls and RuO₄), all four methods put the way from the gaseous precursor to the film too far uphill, by a mean 1.6 to 1.9 eV a molecule (47% to 57% of the mean size). Their spread doesn't show this error, and how it's shared among the steps is unknown."], "members": [{"member": "Al₃Sc(111)", "rev-vdW-DF2": 1.09, "r²SCAN+rVV10": 1.37, "optB88-vdW": 0.88, "RPBE": 3.22}, {"member": "ScSi(010)", "rev-vdW-DF2": 1.01, "r²SCAN+rVV10": 1.3, "optB88-vdW": 0.73, "RPBE": 3.16}], "agreement": {"margin": 0.05, "all methods but RPBE": {"on_each_member's_sign": {"agree": 2, "disagree": 0}, "on_each_pair's_order": {"agree": 1, "disagree": 0}}, "all methods": {"on_each_member's_sign": {"agree": 2, "disagree": 0}, "on_each_pair's_order": {"agree": 1, "disagree": 0}}, "r²SCAN+rVV10 against rev-vdW-DF2": {"on_each_member's_sign": {"agree": 2, "disagree": 0}, "on_each_pair's_order": {"agree": 1, "disagree": 0}, "mean_difference": 0.285, "mean_absolute_difference_as_percent_of_the_mean_size": 27.1, "mean_absolute_difference_in_changes_between_members_as_percent_of_their_mean_size": 12.5}, "optB88-vdW against rev-vdW-DF2": {"on_each_member's_sign": {"agree": 2, "disagree": 0}, "on_each_pair's_order": {"agree": 1, "disagree": 0}, "mean_difference": -0.245, "mean_absolute_difference_as_percent_of_the_mean_size": 23.3, "mean_absolute_difference_in_changes_between_members_as_percent_of_their_mean_size": 87.5}, "RPBE against rev-vdW-DF2": {"on_each_member's_sign": {"agree": 2, "disagree": 0}, "on_each_pair's_order": {"agree": 1, "disagree": 0}, "mean_difference": 2.14, "mean_absolute_difference_as_percent_of_the_mean_size": 203.8, "mean_absolute_difference_in_changes_between_members_as_percent_of_their_mean_size": 25.0}}}]}